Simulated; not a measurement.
{"formula": "Sc3HfZr2", "space_group": "Pmmn", "property": "relaxed structure and formation energy", "method": {"name": "r²SCAN", "program": "dft", "known_error": "On alloys and other crystals with few anions or none in our tests, it missed measured formation enthalpies by 0.05 eV per atom and volumes by 1.5% on average. Its competing phases and elements may have used any of our builds. Put on one zero, their energies agreed within 0.13 meV per atom in nine of ten, but about one magnetic run in fifty ended in another state."}, "notes": ["A learned potential took the relaxation's first steps, and DFT finished it. No distortion of lower symmetry was looked for, except any that an order of spins or orbitals brings, so the crystal may be unstable against one.", "The values with spin–orbit coupling rest on a further run, with no atom moved. All the others leave it out.", "The hull is built from a list of measured and predicted phases of these elements, in the same method. Most of those were relaxed by a learned potential and then loosely by DFT, which in a few left the potential's cell as it was.", "In our tests the cohesive energies of 22 transition metals missed by 0.4 eV per atom on average, and a compound carries its elements' errors in proportion.", "The states at the Fermi level are averaged over about 0.1 eV.", "A label such as Sc1 counts that element's sites, in the structure's order.", "The formation energy is relative to hcp Sc (ferromagnetic in r²SCAN, unlike the real metal; the moments lower that metal by about 40 meV per Sc atom), hcp Hf and ω-Zr (lower in r²SCAN than its usual form).", "Our list of phases has no other structure of this formula, so none was compared."], "structure": {"origin_choice": 2, "cell": {"a": 4.496, "b": 9.736, "c": 6.532}, "sites": [["Sc", "2a", 0.25, 0.25, 0.1338], ["Sc", "4e", 0.25, 0.5846, 0.1366], ["Hf", "2a", 0.25, 0.25, 0.6129], ["Zr", "4e", 0.25, 0.5834, 0.6127]], "relaxed_in": "r²SCAN", "before_relaxation": {"source": "a calculated one from the Alexandria database", "space_group": "Pmmn", "origin_choice": 2, "cell": {"a": 4.497, "b": 9.677, "c": 6.48}, "sites": [["Sc", "2a", 0.25, 0.25, 0.132], ["Sc", "4e", 0.25, 0.5845, 0.1348], ["Hf", "2a", 0.25, 0.25, 0.6155], ["Zr", "4e", 0.25, 0.5835, 0.6142]]}}, "values": {"formation_energy_eV_per_atom": 0.067, "energy_above_hull_meV_per_atom": 82, "cohesive_energy_eV_per_atom": 4.9, "band_gap_eV": 0.0, "states_at_fermi_level_per_eV_per_atom": 1.24, "unenhanced_sommerfeld_coefficient_mJ_per_K2_per_mol_of_atoms": 2.92, "density_g_per_cm3": 5.76, "volume_Å3_per_atom": 23.83, "magnetic_order": "none", "formation_energy_with_spin_orbit_eV_per_atom": 0.064, "band_gap_with_spin_orbit_eV": 0.0, "states_at_fermi_level_with_spin_orbit_per_eV_per_atom": 1.24, "dimensions_of_bonding": 3, "is_polar": false, "nearest_neighbours_Å": {"Sc–Zr": 3.11, "Sc–Hf": 3.13}, "neighbours": {"Sc1": "2 Hf at 3.13 and 3.40 Å, 4 Zr at 3.23 Å and 6 Sc (2 at 3.26 and 4 at 3.28 Å) [cuboctahedron]", "Sc2": "4 Zr (1 at 3.11, 2 at 3.23 and 1 at 3.42 Å), 2 Hf at 3.21 Å and 6 Sc at 3.22 to 3.31 Å [cuboctahedron]", "Hf": "6 Sc (1 at 3.13, 4 at 3.21 and 1 at 3.40 Å) and 6 Zr (4 at 3.14 and 2 at 3.25 Å) [cuboctahedron]", "Zr": "6 Sc (1 at 3.11, 4 at 3.23 and 1 at 3.42 Å), 3 Hf (2 at 3.14 and 1 at 3.25 Å) and 3 Zr (2 at 3.14 and 1 at 3.24 Å) [cuboctahedron]"}, "lowest_mixture_of_other_formulas": [{"formula": "HfZr2", "space_group": "P6/mmm", "share_of_atoms": 0.5, "formation_energy_eV_per_atom": -0.03, "structure_is_from": "OQMD"}, {"formula": "Sc", "share_of_atoms": 0.5}], "energy_above_that_mixture_meV_per_atom": 82}, "notes_on_the_results": {"notes": ["No lower state came from starting with parallel or opposed spins."]}, "run_times": {"relaxation_and_ground_state": ["The learned potential PET-MAD, first guess at the structure, which DFT may not use (12 atoms): 13 s on 4 vCPUs (Intel Xeon).", "r²SCAN single point, 17 runs (12 atoms): from 10 s (120 k-points, light settings) to 53 s (120 k-points, spin-polarised, light settings) on 4 vCPUs (AMD EPYC), summing to 10 min.", "r²SCAN single point, 4 runs: from 8 s (12 atoms, 320 k-points) to 34 s (12 atoms, 120 k-points, spin-polarised, light settings) on 16 vCPUs, summing to 85 s.", "r²SCAN relaxation (12 atoms, 140 k-points, 5 steps): 14 s on 16 vCPUs (AMD EPYC).", "r²SCAN single point with band energies (12 atoms, 168 k-points, bands at 162 k-points): 18 s on 16 vCPUs (AMD EPYC).", "r²SCAN single point with density of states (12 atoms, 105 k-points, 840-point k-mesh for the density of states): 12 s on 16 vCPUs (AMD EPYC).", "r²SCAN+SOC single point with density of states (12 atoms, 105 k-points, 840-point k-mesh for the density of states): 46 s on 16 vCPUs (AMD EPYC).", "Together these used 89 vCPU-minutes."]}}